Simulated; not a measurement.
{"material": "amorphous Hf₀.₈Sc₀.₂O₁.₉ on InGaSb₂", "family": "amorphous insulators on silicon, germanium and other cubic channels", "design": {"channel": "InGaSb2", "host": "Hf", "guest": "Sc", "share": 0.2, "nitrogen": 0}, "what": "one cell of amorphous Hf₀.₈Sc₀.₂O₁.₉", "formula": "Hf24Sc6O57", "method": "Quenched from the melt with the learned potential PET-MAD, which also gave the vibrations, and relaxed with its cell in r²SCAN (our DFT code). The gap with vibrations is from one snapshot, so its difference from the gap at rest is noisy. A gap is at Γ. It passes over one filled level for every 20 anions, and up to as many empty ones that are spread over fewer than ten atoms. The optical permittivity is from r²SCAN in VASP.", "check_against_measurements": {"summary": "This method failed its check, against internal photoemission from one group on 12 channels and photoemission from seven groups on silicon. Between channels, a change in the insulator's conduction edge over the channel's valence edge was 0.68 eV off (root mean square), where 0.5 was allowed and predicting no change gives 0.70. A change of insulator was 0.69 eV off for electrons, against 0.64, and 0.87 for holes, against 0.92. Without silica, both were about twice as far off as predicting no change. Against internal photoemission, the conduction edges of insulators other than silica lay 0.5 eV too low on silicon, on average, and 0.5 eV too high on germanium. Barriers for holes were 0.7 eV too high on average, and Al₂O₃'s and HfO₂'s on silicon 0.9 to 2.3 eV too high. Nine of the alloy channels weren't compared, SiGe among them. The channel's gap, which the barrier for electrons subtracts, is unchecked, as are the density, the permittivity and the bonds.", "properties": {}}, "caveats": ["By our own rule, a cell is partly crystallised if its cations' strongest Bragg peak is over half a perfect crystal's. Glassy ones have 0.15 to 0.4 of it, and some lie between.", "The hybrid's gaps of these glasses can miss those of real films by about 2 eV either way. Silica's is 9.9 eV against a measured 8.9 (Afanas'ev and Stesmans, 2000)."], "quench_ps": 14.4, "partly_crystallised": false, "density_g_cm3": 8.144, "optical_permittivity_zz": 4.1, "gap_ev": {"r2scan": 4.519, "hse06": 5.697, "dielectric_dependent_pbe0": 6.399, "dielectric_dependent_pbe0_with_vibrations": 6.193}, "cations": {"Hf": {"anions_around": 6.333, "median_bond_angstrom": 2.103}, "Sc": {"anions_around": 6.0, "median_bond_angstrom": 2.15}}, "largest_force_left_ev_angstrom": 0.052, "structure_from_learned_potential": {"lattice_angstrom": [[10.323, 0.0, 0.0], [0.0, 10.323, 0.0], [0.0, 0.0, 10.323]], "sites_fractional": [["O", 0.8463, 0.4522, 0.1609], ["O", 0.7574, 0.9589, 0.2733], ["Hf", 0.2989, 0.8143, 0.4765], ["Hf", 0.6308, 0.7208, 0.5677], ["O", 0.6532, 0.0365, 0.7897], ["Sc", 0.3024, 0.2493, 0.1545], ["Hf", 0.2084, 0.4935, 0.6711], ["O", 0.4847, 0.7463, 0.3861], ["O", 0.2247, 0.0496, 0.5208], ["O", 0.1261, 0.4132, 0.8723], ["O", 0.7598, 0.2174, 0.2757], ["O", 0.3994, 0.8926, 0.8946], ["O", 0.4705, 0.8648, 0.6019], ["O", 0.2663, 0.6664, 0.3258], ["O", 0.7196, 0.9022, 0.533], ["Hf", 0.1424, 0.0323, 0.3299], ["O", 0.0955, 0.3209, 0.1554], ["O", 0.704, 0.059, 0.0348], ["Hf", 0.9849, 0.4186, 0.0162], ["Sc", 0.9055, 0.5474, 0.5138], ["Sc", 0.1402, 0.9465, 0.9899], ["Hf", 0.5203, 0.034, 0.9441], ["O", 0.1655, 0.0593, 0.8156], ["Sc", 0.5991, 0.0896, 0.2568], ["O", 0.0137, 0.3455, 0.4354], ["O", 0.2423, 0.2011, 0.3301], ["O", 0.895, 0.7575, 0.2068], ["O", 0.5275, 0.2585, 0.1474], ["Hf", 0.4797, 0.4573, 0.108], ["Hf", 0.8612, 0.2302, 0.4361], ["O", 0.1096, 0.7419, 0.8968], ["Hf", 0.8337, 0.102, 0.8569], ["O", 0.8651, 0.2645, 0.9654], ["O", 0.4807, 0.1977, 0.6413], ["Hf", 0.7928, 0.8756, 0.0813], ["Hf", 0.5828, 0.0388, 0.591], ["Hf", 0.0808, 0.001, 0.6508], ["O", 0.3275, 0.4359, 0.2461], ["Hf", 0.4156, 0.5358, 0.4072], ["O", 0.7181, 0.1768, 0.5568], ["O", 0.04, 0.5785, 0.6577], ["O", 0.9531, 0.8571, 0.6581], ["O", 0.9409, 0.1311, 0.7046], ["Sc", 0.7298, 0.3033, 0.1058], ["Hf", 0.2342, 0.6096, 0.9892], ["O", 0.248, 0.2953, 0.682], ["O", 0.0207, 0.5911, 0.3611], ["O", 0.9672, 0.0565, 0.4375], ["O", 0.4167, 0.638, 0.0608], ["O", 0.4979, 0.0771, 0.4176], ["Hf", 0.4332, 0.7947, 0.1931], ["O", 0.3234, 0.3896, 0.005], ["Hf", 0.8631, 0.8731, 0.405], ["Hf", 0.6976, 0.5714, 0.8487], ["O", 0.8914, 0.5395, 0.889], ["O", 0.7804, 0.4039, 0.4959], ["O", 0.2196, 0.1199, 0.0438], ["O", 0.4269, 0.1853, 0.8951], ["O", 0.9367, 0.9688, 0.9492], ["O", 0.239, 0.7872, 0.0953], ["O", 0.0602, 0.9418, 0.1785], ["Hf", 0.9471, 0.7163, 0.7907], ["O", 0.4757, 0.344, 0.4422], ["O", 0.6384, 0.7617, 0.1394], ["O", 0.312, 0.589, 0.8103], ["O", 0.3272, 0.6377, 0.5726], ["Hf", 0.0975, 0.742, 0.2379], ["Hf", 0.6144, 0.3517, 0.5876], ["Hf", 0.2449, 0.236, 0.872], ["O", 0.792, 0.7609, 0.9172], ["O", 0.5644, 0.5427, 0.5409], ["O", 0.2992, 0.9171, 0.3057], ["O", 0.222, 0.8442, 0.6606], ["O", 0.647, 0.4764, 0.0156], ["O", 0.5675, 0.5292, 0.2682], ["O", 0.79, 0.6406, 0.6692], ["Hf", 0.3784, 0.7675, 0.754], ["Hf", 0.1299, 0.4377, 0.3096], ["O", 0.652, 0.4076, 0.7636], ["Hf", 0.3346, 0.2283, 0.5101], ["O", 0.7782, 0.6847, 0.4197], ["Sc", 0.7422, 0.6104, 0.2287], ["O", 0.0821, 0.842, 0.414], ["O", 0.5644, 0.6946, 0.7602], ["O", 0.0956, 0.5669, 0.1206], ["O", 0.4833, 0.9759, 0.1357], ["O", 0.2485, 0.4271, 0.4817]]}, "structure_after_r2scan": {"lattice_angstrom": [[10.461, -0.031, -0.004], [-0.031, 9.949, -0.257], [-0.004, -0.257, 10.714]], "sites_fractional": [["O", 0.8346, 0.4503, 0.1481], ["O", 0.7227, 0.9729, 0.2715], ["Hf", 0.3442, 0.8647, 0.4935], ["Hf", 0.6594, 0.7177, 0.5868], ["O", 0.6803, 0.0519, 0.7725], ["Sc", 0.2784, 0.2417, 0.1564], ["Hf", 0.2222, 0.5124, 0.653], ["O", 0.4667, 0.7501, 0.3734], ["O", 0.2054, 0.058, 0.5251], ["O", 0.1293, 0.4202, 0.8933], ["O", 0.7367, 0.2351, 0.2574], ["O", 0.43, 0.8806, 0.9156], ["O", 0.507, 0.86, 0.621], ["O", 0.247, 0.6323, 0.3195], ["O", 0.731, 0.9063, 0.5385], ["Hf", 0.1208, 0.0364, 0.3439], ["O", 0.0946, 0.3115, 0.1572], ["O", 0.6918, 0.0568, 0.0206], ["Hf", 0.981, 0.4192, 0.0198], ["Sc", 0.9228, 0.5593, 0.513], ["Sc", 0.1425, 0.9372, 0.0012], ["Hf", 0.4858, 0.06, 0.9895], ["O", 0.1514, 0.0758, 0.8436], ["Sc", 0.5764, 0.1141, 0.2956], ["O", 0.0157, 0.3533, 0.4237], ["O", 0.249, 0.1876, 0.3306], ["O", 0.8809, 0.7735, 0.205], ["O", 0.5162, 0.2348, 0.1281], ["Hf", 0.4789, 0.4467, 0.107], ["Hf", 0.8513, 0.2512, 0.4013], ["O", 0.1136, 0.7405, 0.9054], ["Hf", 0.8482, 0.085, 0.8509], ["O", 0.8748, 0.2496, 0.9654], ["O", 0.4915, 0.2173, 0.6309], ["Hf", 0.7624, 0.8746, 0.085], ["Hf", 0.5998, 0.0473, 0.6083], ["Hf", 0.0957, 0.0045, 0.6754], ["O", 0.3345, 0.4203, 0.2427], ["Hf", 0.4147, 0.5391, 0.3963], ["O", 0.6983, 0.174, 0.4966], ["O", 0.0515, 0.5762, 0.653], ["O", 0.978, 0.8565, 0.691], ["O", 0.9474, 0.1302, 0.7054], ["Sc", 0.722, 0.2796, 0.0822], ["Hf", 0.2313, 0.5968, 0.9843], ["O", 0.2569, 0.3067, 0.6827], ["O", 0.0083, 0.5926, 0.3475], ["O", 0.9396, 0.0746, 0.4074], ["O", 0.4115, 0.6255, 0.0613], ["O", 0.4558, 0.0384, 0.4528], ["Hf", 0.4244, 0.7917, 0.1924], ["O", 0.3226, 0.3788, 0.0077], ["Hf", 0.8428, 0.8846, 0.3856], ["Hf", 0.7009, 0.5529, 0.8528], ["O", 0.8929, 0.5382, 0.8956], ["O", 0.786, 0.4188, 0.4919], ["O", 0.2858, 0.0909, 0.0333], ["O", 0.4364, 0.1817, 0.8616], ["O", 0.9341, 0.9353, 0.9446], ["O", 0.2402, 0.7852, 0.1011], ["O", 0.0706, 0.9615, 0.1752], ["Hf", 0.9392, 0.7333, 0.8245], ["O", 0.4829, 0.322, 0.418], ["O", 0.6279, 0.7494, 0.1447], ["O", 0.3134, 0.5957, 0.8074], ["O", 0.3301, 0.6584, 0.566], ["Hf", 0.1034, 0.7456, 0.2492], ["Hf", 0.6179, 0.3617, 0.5673], ["Hf", 0.2608, 0.2476, 0.8627], ["O", 0.767, 0.7524, 0.9253], ["O", 0.5596, 0.5505, 0.5299], ["O", 0.2618, 0.8892, 0.3227], ["O", 0.2655, 0.8816, 0.6759], ["O", 0.6336, 0.4445, 0.9958], ["O", 0.5669, 0.5232, 0.2628], ["O", 0.8071, 0.6487, 0.6804], ["Hf", 0.4027, 0.7692, 0.7631], ["Hf", 0.136, 0.4458, 0.3079], ["O", 0.6778, 0.3984, 0.7378], ["Hf", 0.3391, 0.2249, 0.5089], ["O", 0.7773, 0.6842, 0.423], ["Sc", 0.7443, 0.6079, 0.2377], ["O", 0.0372, 0.8517, 0.4067], ["O", 0.5728, 0.6716, 0.7614], ["O", 0.0925, 0.5684, 0.1184], ["O", 0.4769, 0.9803, 0.1734], ["O", 0.2599, 0.4234, 0.4758]]}, "run_times": ["r²SCAN and HSE06 on the channel's crystal in our DFT code (8 atoms): 296 s on 16 vCPUs (Intel Xeon).", "melt, quench and vibrations of the glass with PET-MAD, 6 runs (87 atoms): 2,039 to 2,196 s each on 4 vCPUs (AMD EPYC).", "r²SCAN relaxation of the glass in our DFT code, 6 runs (87 atoms): 123 to 295 s each on 16 vCPUs (AMD EPYC, Intel Xeon).", "levels of the glass in our DFT code, once with HSE06 and twice with dielectric-dependent PBE0, 6 runs (87 atoms): 292 to 955 s each on 16 vCPUs (AMD EPYC, Intel Xeon).", "melt and quench of the insulator on the channel with PET-MAD, 10 runs (274 atoms): 1,063 to 1,516 s each on 16 vCPUs (AMD EPYC, Intel Xeon).", "r²SCAN relaxation of the stack in our DFT code, 10 runs (274 atoms): 603 to 1,373 s each on 16 vCPUs (AMD EPYC, Intel Xeon)."]}